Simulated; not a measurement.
{"formula": "MnCo3Ga4", "space_group": "P4/mmm", "property": "magnetic moments under pressure", "method": {"name": "r²SCAN, from cells of slightly less and more volume with the shape and atoms relaxed, at 0 K", "program": "dft", "known_error": "In our tests of r²SCAN on three strongly magnetic metals, the net moment's fall with pressure was within 12% of the measured one in two of them, but three times too small in YFe₂, and in 29 crystals whose d ln m/d ln V was 1 or more, another meta-GGA found no magnetic order in half, and typically differed by a factor of two in the rest."}, "notes": ["The remaining notes are on the crystal's structure and ground state.", "r²SCAN puts the magnetic metals Cr, Fe and Co too low in energy beside many of their compounds, so one that has been made can seem unstable, most of all where that element is among its competing phases.", "r²SCAN can give a metal moments that are too large, or that the real one lacks, and can choose the wrong order."], "structure": {"cell": {"a": 2.887, "c": 11.696}, "sites": [["Mn", "1a", 0, 0, 0], ["Co", "1b", 0, 0, 0.5], ["Co", "2g", 0, 0, 0.2593], ["Ga", "2h", 0.5, 0.5, 0.1417], ["Ga", "2h", 0.5, 0.5, 0.3801]], "relaxed_in": "r²SCAN", "starting_structure": "a calculated one from the Alexandria database"}, "values": {"log_moment_slope_with_log_volume": 1.86, "hydrostatic_bulk_modulus_GPa": 146}, "ground_state": {"method": "r²SCAN", "program": "dft", "energy_above_hull_meV_per_atom": 39, "magnetic_order": "ferrimagnetic"}, "notes_on_the_results": {"notes": ["With 2% less and more volume (steps of 0.02 in ln V), and the shape and atoms relaxed, in the same magnetic order, the pressure changes by +3.08 and −2.76 GPa, which is a bulk modulus of 146 GPa. Each 1% of volume changes a by 0.34% and c by 0.33%.", "The integral of the spin density's size, which is 0.79 μB per atom, changes by −3.70% when squeezed and by +3.73% when stretched, so d ln m/d ln V is 1.86. The net moment changes by −0.047 and +0.047 μB per formula unit."]}, "run_times": {"this_property": ["r²SCAN relaxation in a fixed cell, 7 runs (8 atoms, 864 k-points, spin-polarised): from 13 s (2 steps) to 25 s (4 steps) on 16 vCPUs (AMD EPYC), summing to 2.1 min."]}}